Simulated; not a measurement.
{"formula": "Li3Pd4Ga2", "space_group": "P-3m1", "property": "orbital make-up of the electronic states", "method": {"name": "r²SCAN, with Löwdin's projections of the states", "program": "our DFT code", "known_error": "In our tests on 61 crystals, our DFT code and VASP agreed within 0.05 eV on a centre and 1 point on a share nine times in ten, but another choice of orbitals often changes a share by 10 to 60% of itself, and typically moves a centre by 0.1 eV, or by 0.3 for an early metal's d and 0.7 for a metal's p."}, "notes": ["Our DFT code projects the states on free atoms' orbitals, made orthogonal by Löwdin's method, and our own script averages over energy, so counts and shares are approximate.", "A shell's centre is the mean energy of the middle 80% of its filled states, over all its element's atoms, and its marks are the means around their 10% and 90% points. Its count includes its share of the bonds, so a formally empty shell has one too.", "Energies are from the Fermi level, and states are counted down to −12 eV, or −17 for Ga 4s and Ga 4p. A shell may have gaps between its marks, so its centre is a mean and needn't be a level. Weight in a distant band can pull a mark far out, and the centre too.", "Densities of states are of both spins, and are converged to about 5%, except beside narrow peaks and in dips. Those at the Fermi level are averaged over about 0.1 eV, so beside a steep edge they take in its tail.", "The rest of the states lies in shells that aren't named, such as most elements' outer s, or in no orbital, as between the atoms. Most metals' empty p shells aren't projected on, so their neighbours' counts and shares take in part of that weight."], "structure": {"cell": {"a": 4.216, "c": 7.998}, "sites": [["Li", "1a", 0, 0, 0], ["Li", "2d", "1/3", "2/3", 0.4472], ["Pd", "2c", 0, 0, 0.3197], ["Pd", "2d", "1/3", "2/3", 0.1083], ["Ga", "2d", "1/3", "2/3", 0.7822]], "relaxed_in": "r²SCAN", "starting_structure": "a calculated one from the Alexandria database"}, "values": {"filled_shells": {"Pd 4d": {"electrons_per_atom": 9.4, "centre_eV": -3.17, "lower_mark_eV": -4.6, "upper_mark_eV": -1.8}, "Ga 4s": {"electrons_per_atom": 1.2, "centre_eV": -6.87, "lower_mark_eV": -8.4, "upper_mark_eV": -1.5}, "Ga 4p": {"electrons_per_atom": 2.3, "centre_eV": -3.26, "lower_mark_eV": -5.2, "upper_mark_eV": -0.5}}, "states_at_the_fermi_level_per_eV_per_atom": 0.25, "mean_states_per_eV_per_atom_in_ranges_from_the_fermi_level": {"−1.5 to 0 eV": 0.33, "−0.3 to 0 eV": 0.26, "0 to 0.3 eV": 0.24, "0 to 1.5 eV": 0.28}, "shares_at_the_fermi_level_percent": {"Ga 4p": 42, "Pd 4d": 28, "Ga 4s": 6, "the rest": 24}, "states_at_the_fermi_level_per_eV_per_atom_of_its_element": {"Pd 4d": 0.16, "Ga 4s": 0.069, "Ga 4p": 0.47}}, "ground_state": {"method": "r²SCAN", "program": "our DFT code", "energy_above_hull_meV_per_atom": 5, "magnetic_order": "none"}, "notes_on_the_results": {"notes": ["Within 1.5 eV of the Fermi level the density of states, per eV and atom and averaged over about 0.1 eV, is highest (0.53) at the lower end of that range. Within 1.5 eV of the Fermi level it is lowest (0.20) at +0.35 eV."]}, "run_times": {"this_property": ["Our DFT code, r²SCAN single point with density of states (9 atoms, 500 k-points, 2,916-point k-mesh for the density of states): 16 s on 16 vCPUs (Intel Xeon)."]}}